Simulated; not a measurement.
{"formula": "YWN3", "space_group": "R3c", "property": "spin–orbit splittings at the band edges", "method": {"name": "r²SCAN with spin–orbit coupling", "program": "dft", "known_error": "In our tests on 11 semiconductors with no atom heavier than tellurium, r²SCAN's split-off energies were typically 5% under the measured ones (in Carrier and Wei, arXiv:cond-mat/0403409), while its gaps are usually too narrow, and its spin splittings have had only one test against measurement (Sakano et al., arXiv:1205.3005)."}, "notes": ["The bands, and so the gap, were made self-consistent with spin–orbit coupling, with no atom moved.", "Coordinates of k are in the reciprocal axes of the conventional cell.", "The remaining notes are on the crystal's structure and ground state.", "The gap in r²SCAN is typically 20 to 30% too narrow, by our tests.", "With spin–orbit coupling a gap in r²SCAN is usually too narrow, so it needn't be nearer the real one than the gap without."], "caution": "The crystal's structure or ground state is in some doubt; see the notes after the results.", "values": {"r²SCAN_gap_without_the_coupling_eV": 1.89, "r²SCAN_gap_with_the_coupling_eV": 1.72, "valence_top_at": "near k = (0.14, 0.43, 0.99)", "conduction_bottom_at": "near k = (0.35, 0.34, 0.01)", "valence_spin_splitting_meV": 34, "conduction_spin_splitting_meV": 290}, "structure": {"cell": {"a": 5.544, "c": 13.78}, "sites": [["Y", "6a", 0, 0, 0], ["W", "6a", 0, 0, 0.2412], ["N", "18b", 0.0857, 0.3364, 0.3018]], "relaxed_in": "r²SCAN", "starting_structure": "a calculated one from the Materials Project"}, "ground_state": {"method": "r²SCAN", "program": "dft", "energy_above_hull_meV_per_atom": 46, "magnetic_order": "none"}, "notes_on_the_results": {"notes": ["Without the coupling, neither edge is a threefold level that lies clear of the other bands, so no split-off energy is given.", "Spins at the valence edge: the band's two branches lie 34 meV apart. The edge lies 0.154 Å⁻¹ from the zone-boundary point k = (0, 0.5, 1), where time reversal makes them meet, and 30 meV higher than the band there. The mean of the two branches is higher at the edge too, and without the coupling the edge already lies 0.16 Å⁻¹ from that point. So it has been moved by something besides the splitting, and no linear coefficient describes it. Close to that point the band's branches part by 2αk, with α of 0.20 eV Å along [1 0 0] and next to nothing across it, which doesn't count as the edge's.", "Spins at the conduction edge: the band's two branches lie 290 meV apart. The edge is a valley away from the k-points at which time reversal makes them meet, so it has no linear coefficient. Of such points the band comes nearest to the edge at the zone-boundary point k = (0.5, 0, 0.5), 232 meV higher, near which its branches part by 2αk, with α of 2.12 eV Å roughly along [2 1 0] and next to nothing across it.", "The remaining notes are on the crystal's structure and ground state.", "The crystal lies 46 meV per atom above another structure of this formula, one from our own calculations in space group Pnma."]}, "run_times": {"this_property": ["r²SCAN+SOC single point with band energies (10 atoms, 4×4×4 k-mesh, with a search for the band edges over many further k-points): 12 s on 16 vCPUs (AMD EPYC)."]}}